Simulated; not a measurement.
{"formula": "ZrMnGa", "space_group": "Imma", "property": "plasma frequency and Fermi velocity", "method": {"name": "r²SCAN", "program": "The DFT code and BoltzTraP2 26.3.1", "known_error": "In our tests on 28 metals, its plasma frequencies missed the measured ones by 13% in the median and were mostly too high, most of all in the magnets Fe and FeSn, at 1.7 and 2.6 times the measured."}, "notes": ["BoltzTraP2 interpolated the bands from 2197 irreducible k-points. The sums over the Fermi surface are at 300 K, without spin–orbit coupling. The plasma frequency is Drude's, unscreened. All electrons are taken to have one mean free path λ, which isn't calculated. Correlations that make electrons heavier are left out.", "These are the figures of the magnetic order that is given, and can change much with that order.", "The remaining notes are on the crystal's structure and ground state.", "r²SCAN can give a metal moments that are too large, or that the real one lacks, and can choose the wrong order.", "r²SCAN's large moments on Mn made several metals' volumes over 5% too large in our tests."], "caution": "The crystal's structure or ground state is in some doubt; see the notes after the results.", "structure": {"cell": {"a": 5.3, "b": 5.292, "c": 7.293}, "sites": [["Zr", "4e", 0, 0.25, 0.6231], ["Mn", "4c", 0.25, 0.25, 0.25], ["Ga", "4a", 0, 0, 0]], "relaxed_in": "r²SCAN", "starting_structure": "a calculated one from the Alexandria database"}, "values": {"plasma_frequency_eV": 3.58, "rms_fermi_velocity_1e5_m_per_s": 3.5, "resistivity_times_mean_free_path_1e-16_ohm_m2": 14.9, "lowest_plasma_frequency_eV": 3.25, "highest_plasma_frequency_eV": 4.09, "resistivity_times_mean_free_path_along_best_axis_1e-16_ohm_m2": 11.6, "resistivity_times_mean_free_path_along_worst_axis_1e-16_ohm_m2": 18.8, "spin_polarisation_of_current_percent": 11}, "ground_state": {"method": "r²SCAN", "program": "dft", "energy_above_hull_meV_per_atom": 38, "magnetic_order": "ferrimagnetic", "kind_of_order_is_decided_in_this_method": false}, "notes_on_the_results": {"notes": ["The plasma frequency is 4.09 eV along b, 3.33 along c and 3.25 along a, with a root mean square of 3.58.", "The resistivity times λ is 11.6 × 10⁻¹⁶ Ω m² along b, 16.2 along a and 18.8 along c, with a harmonic mean of 14.9.", "The mean plasma frequency is 2.66 eV for the majority spin and 2.38 eV for the minority spin, which add in squares. In these sums the two spins have 0.27 and 0.41 states per eV and atom, with root-mean-square velocities of 4.14 and 3.01 × 10⁵ m/s. With one relaxation time, the current's spin polarisation is 11%, in favour of the majority spin.", "The remaining notes are on the crystal's structure and ground state.", "The magnetic order is undecided, since the lowest states are too close to rank with confidence."]}, "run_times": {"this_property": ["r²SCAN single point with band energies, 9 runs (6 atoms, 10×10×10 k-mesh, spin-polarised): from 14 s (bands at 125 k-points) to 30 s (bands at 732 k-points) on 16 vCPUs (AMD EPYC), summing to 3.5 min.", "BoltzTraP2, band interpolation and Boltzmann transport, 4 runs (6 atoms, 9 bands): from 8 s (125 irreducible k-points) to 43 s (2,197 irreducible k-points) on 4 vCPUs (AMD EPYC), summing to 77 s.", "Together these used 62 vCPU-minutes."]}}